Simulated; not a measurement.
{"formula": "RbBr", "space_group": "Fm-3m", "property": "the optical frequencies, with the atoms that move in each", "method": {"name": "lattice dynamics at Γ, starting from the crystal as relaxed in r²SCAN+rVV10", "program": "our DFT code", "run_in": "r²SCAN+rVV10", "as_run": ["Our DFT code calculated the vibrations at Γ from displacements in r²SCAN+rVV10, for the relaxed crystal."], "in_general": "The harmonic frequencies at the zone centre of the primitive cell are calculated in the ground state's own method and magnetic order, for a metal or an insulator. They leave out the longitudinal shift, anharmonicity and the rest of the zone, so they can't show that a crystal is stable. Against 15 or more crystals' measurements, r²SCAN's and HSE06's highest frequency was typically 2 or 3% off, more if soft. Our DFT code gives the force constants, or VASP the forces on displaced atoms, from which our own scripts take them. The scripts impose the crystal's symmetry and the acoustic sum rule, and find the modes."}, "notes": ["Our DFT code calculated the vibrations at Γ from displacements in r²SCAN+rVV10, for the relaxed crystal."], "structure": {"cell": {"a": 6.847}, "sites": [["Rb", "4a", 0, 0, 0], ["Br", "4b", 0.5, 0.5, 0.5]], "relaxed_in": "r²SCAN+rVV10", "starting_structure": "a measured one from the Crystallography Open Database"}, "values": {"lowest_optical_vibration_at_Γ_in_cm⁻¹": 96, "highest_vibration_at_Γ_without_the_longitudinal_shift_in_cm⁻¹": 96}, "notes_on_the_results": {"notes": ["Optical vibrations at Γ in cm⁻¹: 96 (×3). Its kinetic energy is 52% Br and 48% Rb. In a polar crystal these are the transverse frequencies.", "Each element's frequency in cm⁻¹, if one of its atoms moved in every primitive cell, all in step, with the other atoms held, as a root mean square over sites and directions: Rb 66 and Br 69. The root mean square of all the frequencies at Γ, with the three acoustic ones as zero, is 68 cm⁻¹."]}, "run_times": {"this_calculation": ["Our DFT code, r²SCAN+rVV10 finite-difference Γ-point phonons with their ground state (2 atoms, 5×5×5 k-mesh): 16 s on 4 vCPUs (Intel Xeon)."]}}